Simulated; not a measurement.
{"formula": "SmPd2Al3", "space_group": "P6/mmm", "property": "sound speeds, the Debye temperature, and rough estimates of the thermal conductivity", "method": {"name": "Christoffel's equation for sound, starting from the crystal as relaxed in rev-vdW-DF2", "program": "VASP 6.6.1", "run_in": "rev-vdW-DF2", "by_quantity": ["Debye temperature, longitudinal speed of sound, transverse speed of sound: rev-vdW-DF2, from the elastic constants"], "in_general": "The elastic constants, from strained cells in the ground state's own method, give the speeds and the Debye temperature. Cahill's model gives the conductivity of a glass, and Slack's formula a rough one for the crystal, with no scattering calculated and the anharmonicity guessed from Poisson's ratio. In our test on 51 measured crystals, with r²SCAN's elastic constants, Slack's was typically off by a factor of 2.6, either way. The ground state's own program gives the stresses. Our own scripts fit the elastic constants to them, and apply the published formulas.", "caveats": ["Our PAW files hold the 4f electrons of Sm in the core, as those of a trivalent ion, so its 4f moments and levels are left out unless a method treats that shell by name."]}, "values": {"longitudinal_sound_speed_of_a_polycrystal_in_km/s": 5.37, "shear_sound_speed_of_a_polycrystal_in_km/s": 2.99, "Debye_mean_of_the_sound_speeds_in_km/s": 3.33, "highest_sound_speed_in_any_direction_in_km/s": 5.85, "lowest_sound_speed_in_any_direction_in_km/s": 2.87, "acoustic_impedance_of_a_polycrystal_in_MRayl": 37.0, "Debye_temperature_from_the_elastic_constants_in_K": 379, "least_lattice_thermal_conductivity_at_300_K_by_Cahill's_model_in_W/(m_K)": 0.83, "lattice_thermal_conductivity_at_300_K_by_Slack's_formula_in_W/(m_K)": null}, "structure": {"cell": {"a": 5.409, "c": 4.219}, "sites": [["Sm", "1a", 0, 0, 0], ["Pd", "2c", "1/3", "2/3", 0], ["Al", "3g", 0.5, 0, 0.5]], "relaxed_in": "rev-vdW-DF2", "starting_structure": "a measured one from the Crystallography Open Database"}, "notes_on_the_results": {"notes": ["Sound, from the elastic constants by VASP's rev-vdW-DF2: in a polycrystal 5.37 km/s lengthwise and 2.99 in shear, from a bulk modulus of 116 GPa, a shear modulus of 61.8 GPa and a density of 6.90 g/cm³. Its acoustic impedance is 37.0 MRayl.", "The three waves' speeds in km/s are 5.19, 3.01 and 2.87 along a; 5.85, 3.01 and 3.01 along c. Over all directions they range from 2.87 to 5.85.", "Debye temperature: 379 K, from a mean speed of 3.33 km/s, which is over the single crystal's directions and weights the slowest waves most.", "Cahill's model gives 0.83 W/(m K) at 300 K for the conductivity that its lattice would have as a glass, which is roughly the least that it could have.", "In rev-vdW-DF2 it is a metal, whose electrons carry and scatter heat, so Slack's estimate is left out."]}, "run_times": {"this_calculation": ["The learned potential PET-OMat, finite-difference Hessian to precondition DFT's relaxation, 4 runs (6 atoms): 1 to 10 s each on 4 vCPUs (AMD EPYC), summing to 21 s.", "VASP, rev-vdW-DF2 relaxation in a fixed cell for the elastic constants, 4 runs (6 atoms, 2,704 k-points): from 1.8 min (1 step) to 12 min (2 steps) on 16 vCPUs (AMD EPYC), summing to 26 min.", "Together these used 7.0 vCPU-hours."]}}